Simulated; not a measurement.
{"material": "amorphous Hf₇₂Si₂₈ oxynitride with 11% N", "family": "amorphous high-κ oxides", "design": {"base": "Hf", "second": "Si", "second_percent": 28, "third": null, "third_percent": 0, "fourth": null, "fourth_percent": 0, "nitrogen": 11}, "nominal_atomic_percent": {"Hf": 24.86, "N": 7.2, "O": 58.27, "Si": 9.67}, "method": "One cell of this glass, which learned potentials quenched from the melt and DFT then relaxed. One cell's values scatter about the glass's. Springs kept the hot anions from pairing. So fast a quench leaves more disorder than a real glass has, and the composition may really crystallise or unmix. VASP then calculated the cells in r²SCAN+rVV10 at one k-point, without spin. A cell counts as relaxed if no force is over 0.15 eV/Å. A learned potential proposes how the ions follow a strain or a field, and directions in which it slides are pinned. That can leave one cell's modulus a fifth too high. The moduli are Voigt's averages, an upper bound. Neighbours are counted within 1.32 times the cation's usual distance to its three nearest anions, and their means are over the cations. The mean bond length averages each kind of bond's median. The formation energy is from the elements' crystals and molecules, whose runs had their own cutoff and k-meshes, with no correction. The electrons' responses are plain r²SCAN's. The spectrum is of independent electrons on a finer mesh, with the empty bands raised by HSE06's shift. Tauc's line is fitted where α is 30,000 to 200,000 per cm, and no gap is given where it ends well below the cells' lowest transitions. The index is at 633 nm, from ε∞ in a finite field, with that spectrum's dispersion.", "check_against_measurements": {"summary": "Against measurements on dense films and bulk glasses of oxides and oxynitrides, this method's mean error, and its root-mean-square error in a change, were: density 1% low and 5% (45 cases); Young's modulus 18% low and 21% (29 cases); index 1% high and 3% (34 cases); dielectric constant κ 3% low and 37% (76 cases); Tauc gap 13% low and 23% (31 cases, and 1 with no value). Over amorphous materials of all sorts, they were 1% high and 2% for 50 bond lengths, and 1% high and 13% for 53 coordination numbers. No formation energy or thermal conductivity was compared.", "properties": {"density": {"bar": "met", "least_change_taken_as_resolved": "12%"}, "Young's modulus": {"bar": "missed, with an error in a change of 21% (23% among films), against a bar of 11% and 64% for predicting no change", "least_change_taken_as_resolved": "26%"}, "refractive index": {"bar": "missed, with an error in a change of 4.1% among films, against a bar of 3.5% and 19% for predicting no change", "least_change_taken_as_resolved": "7%"}, "dielectric constant κ": {"bar": "missed, with an error in a change of 37% (45% among films), against a bar of 15% and 90% for predicting no change", "least_change_taken_as_resolved": "57%"}, "Tauc gap": {"bar": "missed, with an error in a change of 23%, against a bar of 9% and 39% for predicting no change", "least_change_taken_as_resolved": "26%"}, "mean bond length": {"bar": "missed, with an error in a change of 2.7% among films, against a bar of 2% and 22% for predicting no change", "least_change_taken_as_resolved": "4%"}, "mean coordination number": {"bar": "missed, with an error in a change of 13% (15% among films), against a bar of 10% and 69% for predicting no change", "least_change_taken_as_resolved": "17%"}}}, "atoms_in_the_cell": {"Hf": 26, "N": 8, "O": 60, "Si": 10}, "density_g_per_cm3": 7.66, "youngs_modulus_gpa": 147.347, "mean_coordination": 5.611, "mean_bond_length_angstrom": 2.02, "formation_energy_ev_per_atom": -3.254, "bulk_modulus_gpa": 127.875, "shear_modulus_gpa": 56.327, "failures": [], "structure_from_the_learned_potential": {"cubic_cell_side_angstrom": 10.924, "positions_angstrom": {"Hf": [[9.033, 8.305, 4.047], [1.909, 8.657, 2.49], [8.336, 7.961, 7.484], [1.878, 6.814, 10.743], [4.388, 5.325, 5.5], [10.34, 2.27, 5.476], [9.912, 6.152, 1.896], [3.64, 2.265, 1.313], [6.32, 4.923, 1.389], [4.785, 0.034, 3.553], [0.447, 5.943, 4.653], [5.004, 1.872, 8.73], [6.96, 4.846, 8.269], [8.497, 3.43, 10.812], [1.639, 10.768, 10.889], [2.373, 6.955, 7.672], [2.56, 4.941, 2.497], [6.649, 0.163, 6.514], [8.132, 4.997, 5.105], [3.149, 4.237, 9.025], [1.35, 1.577, 8.011], [6.917, 8.582, 1.333], [10.447, 4.924, 7.763], [5.146, 7.494, 9.669], [6.914, 2.529, 3.424], [9.288, 0.154, 9.728]], "N": [[2.494, 10.9, 9.034], [3.574, 0.149, 1.218], [10.671, 9.468, 10.65], [9.814, 9.726, 8.214], [9.3, 6.267, 3.981], [3.599, 6.264, 9.642], [9.019, 8.171, 1.865], [5.293, 9.423, 5.258]], "O": [[0.504, 5.043, 2.768], [6.005, 10.362, 1.848], [2.489, 5.534, 4.398], [3.971, 2.873, 10.37], [3.236, 9.216, 3.858], [6.683, 4.429, 10.394], [8.644, 5.782, 6.984], [6.61, 1.839, 7.523], [5.281, 6.762, 4.285], [3.38, 0.938, 4.565], [6.717, 4.526, 3.506], [1.384, 3.116, 9.41], [7.467, 7.648, 5.561], [8.238, 1.746, 9.874], [8.38, 5.218, 1.238], [3.436, 7.396, 5.937], [9.533, 0.094, 1.454], [1.965, 4.493, 0.479], [6.45, 0.784, 4.521], [4.789, 0.089, 7.61], [10.407, 3.478, 0.438], [5.582, 0.776, 10.35], [2.764, 9.757, 6.517], [7.003, 8.525, 3.372], [9.701, 8.813, 5.974], [5.114, 1.881, 2.685], [9.773, 10.144, 3.843], [8.081, 9.618, 10.876], [1.625, 1.868, 0.737], [6.063, 6.871, 0.735], [1.277, 8.109, 8.998], [2.521, 2.9, 3.011], [8.873, 4.368, 8.994], [5.185, 3.934, 8.42], [0.304, 0.42, 6.474], [0.939, 10.448, 2.241], [3.178, 2.409, 7.831], [0.026, 6.661, 0.333], [8.385, 2.974, 4.836], [4.09, 3.44, 5.006], [3.973, 8.562, 8.387], [7.382, 2.852, 1.559], [0.677, 6.509, 6.591], [2.182, 8.794, 0.457], [10.557, 1.645, 3.539], [10.302, 4.424, 5.592], [2.612, 6.824, 1.788], [6.699, 6.836, 8.566], [7.178, 9.53, 7.647], [10.659, 2.878, 7.476], [5.29, 9.131, 10.824], [1.255, 5.508, 8.844], [3.27, 5.199, 7.162], [8.773, 0.481, 6.22], [4.415, 4.372, 1.767], [0.473, 7.767, 3.549], [6.326, 4.991, 6.241], [0.157, 0.947, 9.662], [9.706, 7.257, 8.859], [1.49, 2.587, 5.475]], "Si": [[6.135, 8.046, 4.693], [5.039, 10.655, 0.492], [2.844, 2.466, 4.597], [9.478, 9.431, 0.882], [3.662, 8.922, 5.439], [0.992, 3.215, 0.056], [10.645, 8.55, 9.193], [9.945, 10.333, 6.623], [10.484, 0.226, 2.828], [3.493, 10.089, 7.974]]}}, "structure_relaxed_by_dft": {"cubic_cell_side_angstrom": 10.912, "positions_angstrom": {"Hf": [[9.024, 8.292, 4.043], [1.899, 8.659, 2.498], [8.304, 7.938, 7.473], [1.88, 6.832, 10.742], [4.376, 5.308, 5.506], [10.307, 2.27, 5.475], [9.906, 6.12, 1.885], [3.631, 2.264, 1.319], [6.301, 4.917, 1.385], [4.778, 0.021, 3.538], [0.449, 5.93, 4.65], [4.981, 1.882, 8.725], [6.952, 4.819, 8.251], [8.483, 3.44, 10.801], [1.635, 10.759, 10.875], [2.371, 6.952, 7.659], [2.557, 4.943, 2.498], [6.646, 0.201, 6.514], [8.12, 4.998, 5.09], [3.143, 4.248, 9.028], [1.344, 1.584, 7.999], [6.912, 8.576, 1.324], [10.431, 4.945, 7.759], [5.155, 7.477, 9.671], [6.898, 2.524, 3.419], [9.273, 0.159, 9.74]], "N": [[2.507, 10.899, 9.029], [3.575, 0.136, 1.249], [10.671, 9.444, 10.63], [9.805, 9.718, 8.211], [9.302, 6.256, 3.968], [3.594, 6.269, 9.642], [9.021, 8.15, 1.862], [5.298, 9.4, 5.252]], "O": [[0.516, 5.041, 2.764], [6.024, 10.359, 1.849], [2.494, 5.515, 4.405], [3.965, 2.866, 10.36], [3.237, 9.207, 3.854], [6.675, 4.422, 10.371], [8.627, 5.775, 6.971], [6.606, 1.883, 7.524], [5.265, 6.737, 4.27], [3.379, 0.924, 4.558], [6.708, 4.525, 3.496], [1.39, 3.106, 9.403], [7.459, 7.62, 5.547], [8.224, 1.75, 9.863], [8.362, 5.203, 1.232], [3.442, 7.38, 5.931], [9.522, 0.096, 1.412], [1.976, 4.484, 0.482], [6.438, 0.789, 4.528], [4.795, 0.102, 7.594], [10.395, 3.487, 0.448], [5.569, 0.77, 10.336], [2.769, 9.738, 6.517], [6.991, 8.482, 3.349], [9.685, 8.805, 5.963], [5.107, 1.876, 2.684], [9.719, 10.154, 3.818], [8.083, 9.58, 10.844], [1.622, 1.862, 0.741], [6.06, 6.859, 0.724], [1.291, 8.106, 8.983], [2.523, 2.898, 3.013], [8.868, 4.361, 8.983], [5.161, 3.945, 8.416], [0.302, 0.42, 6.462], [0.922, 10.44, 2.241], [3.171, 2.408, 7.812], [0.019, 6.656, 0.318], [8.372, 2.973, 4.835], [4.094, 3.421, 5.007], [4.0, 8.556, 8.376], [7.359, 2.851, 1.547], [0.676, 6.513, 6.586], [2.184, 8.8, 0.466], [10.529, 1.664, 3.525], [10.285, 4.425, 5.589], [2.606, 6.832, 1.805], [6.698, 6.821, 8.55], [7.175, 9.531, 7.625], [10.648, 2.884, 7.468], [5.284, 9.118, 10.828], [1.255, 5.502, 8.839], [3.262, 5.194, 7.16], [8.765, 0.497, 6.228], [4.405, 4.357, 1.758], [0.466, 7.773, 3.567], [6.314, 4.987, 6.235], [0.16, 0.94, 9.66], [9.717, 7.229, 8.816], [1.481, 2.575, 5.476]], "Si": [[6.126, 8.021, 4.676], [5.033, 10.641, 0.502], [2.836, 2.453, 4.596], [9.486, 9.396, 0.872], [3.668, 8.907, 5.432], [0.993, 3.212, 0.059], [10.639, 8.535, 9.173], [9.932, 10.318, 6.621], [10.455, 0.242, 2.81], [3.507, 10.079, 7.971]]}}, "run_times": ["melt and quench on the learned potential PET-MAD-S 1.6 (with VASP's single points, to correct its pressure), 6 runs (96 to 104 atoms): 7,064 to 12,936 s each on 4 vCPUs (AMD EPYC).", "r²SCAN+rVV10 relaxation in VASP, 6 runs (96 to 104 atoms): 384 to 707 s each on 16 vCPUs (AMD EPYC, Intel Xeon).", "r²SCAN response to a field in VASP, 4 runs (96 to 104 atoms): 875 to 1,916 s each on 16 vCPUs (AMD EPYC, Intel Xeon).", "r²SCAN+rVV10 force constants in VASP, 4 runs (96 to 104 atoms): 448 to 740 s each on 16 vCPUs (AMD EPYC).", "r²SCAN+rVV10 elastic constants in VASP, 6 runs (96 to 104 atoms): 861 to 1,071 s each on 16 vCPUs (AMD EPYC, Intel Xeon).", "HSE06 levels in VASP, 4 runs (96 to 104 atoms): 125 to 291 s each on 16 vCPUs (AMD EPYC, Intel Xeon).", "r²SCAN optical spectrum in VASP, 4 runs (96 to 104 atoms): 580 to 1,079 s each on 16 vCPUs (AMD EPYC, Intel Xeon)."]}